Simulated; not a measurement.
{"property": "hyperfine couplings of a paramagnetic defect, as ESR and ENDOR would see them", "host": "β-Si₃N₄", "formula": "Si3N4", "defect": "C on a site of N next to an interstitial O", "symbol": "C_N–O_i", "charge": 2, "spin_S": "1/2", "lies_on": "site 1 of N's 2 kinds (3 Si at a mean 1.73 Å in the crystal)", "method": "Every coupling is calculated by DFT, and not measured, in the plane-wave PAW program VASP 6.6.1 (a patched build), with the tensors as in Szász, Hornos, Marsman and Gali (Phys. Rev. B 88, 075202). Each is under its method's name: the screened hybrid HSE06; DD-PBE0, an unscreened hybrid with a share of 1/ε∞ = 0.248 of exact exchange (with ε∞ from r²SCAN in our DFT code); the meta-GGA r²SCAN; or the GGA PBEsol. With less exact exchange a trapped carrier tends to spread further. The cell has 168 sites, on r²SCAN's lattice from our DFT code, with the Γ point alone, a cutoff of 400 eV and the PAW files C, N, O and Si_GW. The starting structure and the spin came from an earlier search over sites, shapes and spins, in r²SCAN and HSE06 in our DFT code. HSE06 relaxed it at that spin, aiming at forces under 0.05 eV/Å. Each method was then made self-consistent at that one structure and spin, from HSE06's orbitals. The contact term includes VASP's perturbative term for the core's polarisation at C, N and O, which VASP finds with a GGA's potential in every method. It leaves out the frozen core's polarisation at Si. The calculation is scalar-relativistic, with no spin–orbit coupling, and so has no g shift and no orbital term. It has no vibrations either. Nuclear spins, moments and abundances are from EasySpin's table, after Stone (IAEA INDC(NDS)-0658 and 0650).", "lab_check": "For nuclei other than transition-metal guests' own, the method passed its check against 73 measured couplings of 45 centres: HSE06's median error in a coupling's size was 7%, with 65 within 30%. DD-PBE0's was 7%, r²SCAN's 10% and PBEsol's 19%. HSE06's median error in 16 measured quadrupole couplings' sizes was 8%, and 58 of 71 centres had the point group of their source's model. Signs weren't checked, and many of the measured values were read from abstracts or from others' tables. Another 8 measured centres have no finished calculation.", "known_error": "In tests in HSE06 on a few centres, the largest coupling of the atom with the most spin changed by up to 7% in a cell twice as large (5 centres, in SiC, AlN, Si₃N₄ and HfO₂), by up to 3% with a higher cutoff and finer grids (9 centres), and by under 1% when relaxed further (10). In the first two of those tests, weaker couplings changed by up to 11% and 6%. All of those were at the Γ point. For five more centres in smaller cells of InGaZnO₄, In₂O₃ and ZnO, three of them at a mean-value point, the higher cutoff and finer grids changed none by over 4%. In narrower gaps the spin reaches further, and the errors are larger: for Se⁺ in Si, in PBEsol, 512 sites on a mesh changed the nearest Si's coupling by about 20%, and a weaker one by over a factor of two. Each PAW file was tested on a few small radicals or free ions, against all-electron X2C in PySCF in the same functional, with the coupling's operator by our own code. Each isotope below has VASP's error in a for the worst test with s-like spin, and for the worst with pure p or d spin, whose a comes from polarisation alone, where there was such a test. Those errors are percentages of the all-electron HSE06 value, and a positive one lies on the side away from zero. With p or d spin, much of r²SCAN's and PBEsol's difference from HSE06 in a is this error in the core's treatment, so b and the atoms' spins compare the functionals more fairly. The field gradients weren't tested in that way. Quadrupole couplings of B, Zn, Ga, Ge and In may be somewhat off. Searching 61 defects again, with three times the random moves, found a lower state at 7 of their 183 stable charges (4%).", "definitions": "Couplings are for H = S·A·I, with the state's whole spin S, and include the sign of the isotope's magnetic moment. The isotropic part a is the contact term. The axial part b is half of the dipolar principal value of largest size, so an axial tensor has a + 2b along its axis and a − b across it. At g = 2, 28.0 MHz splits a line by 1 mT. Vzz is the electric field gradient's principal value of largest size, and η is |Vxx − Vyy|/|Vzz|. In the methods other than HSE06, b and Vzz are from the principal values whose axes lie nearest to HSE06's. An atom's spin is the net spin, in electrons, of all the space that is nearer to it than to any other atom, so a vacancy's is shared among its neighbours. The parts by angular momentum are those within its PAW sphere, which misses much of a diffuse orbital and can take in some of a neighbour's. Places are in Å from the defect's middle. They and the axes are in the Cartesian frame of the primitive cell below. A small v is a vacancy.", "structure_in_HSE06": {"in_words": "One O lies 0.60 Å from a 3-fold site of N, with 1 C at 1.38 Å and 2 Si at 1.78 to 1.81 Å. One C lies between the sites, with 1 O at 1.38 Å, 1 N at 1.46 Å and 1 Si at 1.85 Å. Those two atoms are 1.38 Å apart.", "atoms_as_element_x_y_z_spin": ["O -0.50 -0.16 -0.45 0.05", "C 0.50 0.16 0.45 0.70", "N 0.18 0.05 1.87 0.04", "Si -1.67 1.18 -0.61 0.01", "Si -0.24 -1.95 -0.60 0.01", "Si 1.97 0.89 -0.41 0.00"]}, "spin_on_all_atoms_by_element": {"HSE06": {"C": 0.7, "N": 0.17, "O": 0.05, "Si": 0.08}, "DD-PBE0": {"C": 0.7, "N": 0.17, "O": 0.05, "Si": 0.08}, "r²SCAN": {"C": 0.7, "N": 0.17, "O": 0.05, "Si": 0.08}, "PBEsol": {"C": 0.62, "N": 0.22, "O": 0.05, "Si": 0.1}}, "isotopes": {"¹³C": {"I": "1/2", "γ/2π_MHz/T": 10.708, "natural_abundance_percent": 1.07, "tests_on_radicals": {"with s-like spin": {"all_electron_a_in_HSE06_MHz": 288, "VASP's_error_percent": {"HSE06": 1, "r²SCAN": 9, "PBEsol": 5}}, "with pure p spin": {"all_electron_a_in_HSE06_MHz": 83.2, "VASP's_error_percent": {"HSE06": 5, "r²SCAN": 40, "PBEsol": 19}}, "VASP's_error_in_b_in_HSE06_percent": 3}}, "¹⁷O": {"I": "5/2", "γ/2π_MHz/T": -5.774, "Q_barn": -0.0256, "natural_abundance_percent": 0.038, "tests_on_radicals": {"with s-like spin": {"all_electron_a_in_HSE06_MHz": -275, "VASP's_error_percent": {"HSE06": 3, "r²SCAN": 15, "PBEsol": 6}}, "with pure p spin": {"all_electron_a_in_HSE06_MHz": -58.8, "VASP's_error_percent": {"HSE06": 5, "r²SCAN": 69, "PBEsol": 19}}, "VASP's_error_in_b_in_HSE06_percent": 2}}, "²⁹Si": {"I": "1/2", "γ/2π_MHz/T": -8.465, "natural_abundance_percent": 4.6832, "tests_on_radicals": {"with s-like spin": {"all_electron_a_in_HSE06_MHz": -416, "VASP's_error_percent": {"HSE06": 1, "r²SCAN": -5, "PBEsol": 2}}, "with pure p spin": {"all_electron_a_in_HSE06_MHz": -145, "VASP's_error_percent": {"HSE06": 3, "r²SCAN": -15, "PBEsol": 8}}, "VASP's_error_in_b_in_HSE06_percent": -1}}, "¹⁴N": {"I": "1", "γ/2π_MHz/T": 3.078, "Q_barn": 0.02044, "natural_abundance_percent": 99.632, "tests_on_radicals": {"with s-like spin": {"all_electron_a_in_HSE06_MHz": 127, "VASP's_error_percent": {"HSE06": 2, "r²SCAN": 13, "PBEsol": 5}}, "with pure p spin": {"all_electron_a_in_HSE06_MHz": 26.2, "VASP's_error_percent": {"HSE06": 6, "r²SCAN": 67, "PBEsol": 22}}, "VASP's_error_in_b_in_HSE06_percent": 3}}}, "about_the_shells": "No symmetry was imposed on the runs. The approximate point group has those of the crystal's operations that keep the nearby atoms within 0.07 Å (0.2 Å in a flexible network, if its bonds match), and the main spins and their couplings within 15%, in HSE06 or on a mesh if one was run. Spins and tensors are averaged over it, since the supercell and its k-point often have less symmetry than the defect. Where they split like nuclei by more than that, the group found is too low. A shell is the nuclei of one element that lie about as far from the defect's middle and whose principal values match within about 5% of the largest, by symmetry or by chance. Its values are their mean, and its place, neighbours and axis are those of one of them. Only the defect's own atoms, those with the most spin and the most strongly coupled are given, and none that lies nearly as close to the defect's image in the next cell. The values are for one frozen structure, whose spin can be gathered on fewer atoms than ESR finds. A real centre that hops or tunnels between like distortions shows their average, and one on another of the host's sites may differ.", "approximate_point_group": "C1", "shells": [{"nucleus": "¹³C", "count": 1, "role": "the defect's own and the one with the most spin in HSE06", "place_Å": "0.50 0.16 0.45", "neighbours": "1 O at 1.38 Å, 1 N at 1.46 Å and 1 Si at 1.85 Å", "spin_on_each_atom": {"HSE06": 0.697, "DD-PBE0": 0.697, "r²SCAN": 0.698, "PBEsol": 0.622}, "spin_in_its_sphere_in_HSE06": {"s": 0.03, "p": 0.4}, "isotropic_a_MHz": {"HSE06": 121, "DD-PBE0": 121, "r²SCAN": 182, "PBEsol": 81.9}, "core's_part_of_a_in_HSE06_MHz": -89.2, "axial_b_MHz": {"HSE06": 77.0, "DD-PBE0": 77.1, "r²SCAN": 80.4, "PBEsol": 68.6}, "principal_values_in_HSE06_MHz": [275, 44.3, 43.7], "axis_of_b_in_HSE06": "-0.35 0.93 0.04"}, {"nucleus": "¹⁷O", "count": 1, "role": "the defect's own", "place_Å": "-0.50 -0.16 -0.45", "from_the_nearest_atom_with_the_most_spin_Å": 1.38, "neighbours": "1 C at 1.38 Å and 2 Si at 1.78 to 1.81 Å", "spin_on_each_atom": {"HSE06": 0.049, "DD-PBE0": 0.048, "r²SCAN": 0.048, "PBEsol": 0.051}, "spin_in_its_sphere_in_HSE06": {"s": 0.001, "p": 0.024}, "isotropic_a_MHz": {"HSE06": -6.13, "DD-PBE0": -6.0, "r²SCAN": -16.1, "PBEsol": -3.82}, "core's_part_of_a_in_HSE06_MHz": 4.76, "axial_b_MHz": {"HSE06": -9.41, "DD-PBE0": -9.41, "r²SCAN": -9.06, "PBEsol": -9.12}, "principal_values_in_HSE06_MHz": [-24.9, 4.2, 2.34], "axis_of_b_in_HSE06": "-0.45 0.89 -0.05", "quadrupole_coupling_eQVzz/h_MHz": {"HSE06": 9.31, "DD-PBE0": 9.3, "r²SCAN": 9.13, "PBEsol": 8.86}, "η_in_HSE06": 0.38}, {"nucleus": "²⁹Si", "count": 1, "place_Å": "-0.13 -1.79 2.28", "from_the_nearest_atom_with_the_most_spin_Å": 2.75, "neighbours": "4 N at 1.70 to 1.92 Å", "spin_on_each_atom": {"HSE06": 0.024, "DD-PBE0": 0.024, "r²SCAN": 0.024, "PBEsol": 0.026}, "spin_in_its_sphere_in_HSE06": {"s": 0.006, "p": 0.009, "d": 0.004}, "isotropic_a_MHz": {"HSE06": -59.2, "DD-PBE0": -59.3, "r²SCAN": -64.3, "PBEsol": -65.6}, "axial_b_MHz": {"HSE06": -3.54, "DD-PBE0": -3.55, "r²SCAN": -3.62, "PBEsol": -3.48}, "principal_values_in_HSE06_MHz": [-66.3, -55.9, -55.4], "axis_of_b_in_HSE06": "0.10 0.99 -0.08"}, {"nucleus": "²⁹Si", "count": 1, "place_Å": "-1.38 1.12 2.27", "from_the_nearest_atom_with_the_most_spin_Å": 2.79, "neighbours": "4 N at 1.71 to 1.94 Å", "spin_on_each_atom": {"HSE06": 0.025, "DD-PBE0": 0.025, "r²SCAN": 0.026, "PBEsol": 0.027}, "spin_in_its_sphere_in_HSE06": {"s": 0.006, "p": 0.012, "d": 0.002}, "isotropic_a_MHz": {"HSE06": -56.9, "DD-PBE0": -56.9, "r²SCAN": -62.2, "PBEsol": -62.2}, "axial_b_MHz": {"HSE06": -4.57, "DD-PBE0": -4.58, "r²SCAN": -4.65, "PBEsol": -4.6}, "principal_values_in_HSE06_MHz": [-66.0, -52.5, -52.1], "axis_of_b_in_HSE06": "0.89 -0.43 -0.14"}, {"nucleus": "²⁹Si", "count": 1, "place_Å": "1.97 0.89 -0.41", "from_the_nearest_atom_with_the_most_spin_Å": 1.85, "neighbours": "3 N at 1.70 to 1.72 Å and 1 C at 1.85 Å", "spin_on_each_atom": {"HSE06": 0.001, "DD-PBE0": 0.001, "r²SCAN": -0.004, "PBEsol": 0.005}, "spin_in_its_sphere_in_HSE06": {"s": -0.004, "p": -0.01, "d": 0.004}, "isotropic_a_MHz": {"HSE06": 37.9, "DD-PBE0": 37.8, "r²SCAN": 41.6, "PBEsol": 28.5}, "axial_b_MHz": {"HSE06": 2.34, "DD-PBE0": 2.33, "r²SCAN": 2.66, "PBEsol": 1.71}, "principal_values_in_HSE06_MHz": [42.6, 36.6, 34.5], "axis_of_b_in_HSE06": "0.90 0.42 -0.08"}, {"nucleus": "²⁹Si", "count": 1, "place_Å": "-1.67 1.18 -0.61", "from_the_nearest_atom_with_the_most_spin_Å": 2.62, "neighbours": "3 N at 1.67 to 1.70 Å and 1 O at 1.78 Å", "spin_on_each_atom": {"HSE06": 0.011, "DD-PBE0": 0.011, "r²SCAN": 0.011, "PBEsol": 0.012}, "spin_in_its_sphere_in_HSE06": {"s": 0.003, "p": 0.006, "d": 0.003}, "isotropic_a_MHz": {"HSE06": -31.3, "DD-PBE0": -31.4, "r²SCAN": -33.9, "PBEsol": -33.8}, "axial_b_MHz": {"HSE06": -2.76, "DD-PBE0": -2.77, "r²SCAN": -2.76, "PBEsol": -2.7}, "principal_values_in_HSE06_MHz": [-36.8, -28.8, -28.3], "axis_of_b_in_HSE06": "0.76 -0.63 0.14"}, {"nucleus": "¹⁴N", "count": 1, "place_Å": "1.41 -2.36 -0.59", "from_the_nearest_atom_with_the_most_spin_Å": 2.87, "neighbours": "3 Si at 1.70 to 1.77 Å", "spin_on_each_atom": {"HSE06": 0.035, "DD-PBE0": 0.035, "r²SCAN": 0.037, "PBEsol": 0.042}, "spin_in_its_sphere_in_HSE06": {"s": 0.003, "p": 0.022}, "isotropic_a_MHz": {"HSE06": 7.23, "DD-PBE0": 7.21, "r²SCAN": 8.17, "PBEsol": 6.88}, "core's_part_of_a_in_HSE06_MHz": -1.58, "axial_b_MHz": {"HSE06": 1.83, "DD-PBE0": 1.83, "r²SCAN": 1.98, "PBEsol": 2.04}, "principal_values_in_HSE06_MHz": [10.9, 5.43, 5.36], "axis_of_b_in_HSE06": "0.03 0.94 0.34", "quadrupole_coupling_eQVzz/h_MHz": {"HSE06": -2.2, "DD-PBE0": -2.21, "r²SCAN": -2.12, "PBEsol": -2.01}, "η_in_HSE06": 0.18}, {"nucleus": "¹⁴N", "count": 1, "place_Å": "0.18 0.05 1.87", "from_the_nearest_atom_with_the_most_spin_Å": 1.46, "neighbours": "1 C at 1.46 Å and 3 Si at 1.92 to 1.94 Å", "spin_on_each_atom": {"HSE06": 0.038, "DD-PBE0": 0.038, "r²SCAN": 0.035, "PBEsol": 0.048}, "spin_in_its_sphere_in_HSE06": {"s": -0.001, "p": 0.005}, "isotropic_a_MHz": {"HSE06": -2.9, "DD-PBE0": -2.98, "r²SCAN": 0.53, "PBEsol": -2.45}, "core's_part_of_a_in_HSE06_MHz": -0.68, "axial_b_MHz": {"HSE06": 2.24, "DD-PBE0": 2.24, "r²SCAN": 2.09, "PBEsol": 2.35}, "principal_values_in_HSE06_MHz": [-5.51, -4.77, 1.59], "axis_of_b_in_HSE06": "-0.17 0.98 0.10", "quadrupole_coupling_eQVzz/h_MHz": {"HSE06": 2.11, "DD-PBE0": 2.12, "r²SCAN": 2.17, "PBEsol": 1.93}, "η_in_HSE06": 0.16}], "agreement_between_methods": {"about": "Each is against HSE06. The overlap is 1 − Σ|s − s′|/Σ(|s| + |s′|) over all atoms, and is 1 where their spins are the same. The counts and the mean are over the shells above that have a principal value of 5 MHz or more in HSE06, and the mean is of the changes' sizes, in the principal value whose axis lies nearest to that of HSE06's largest. DD-PBE0 has nearly HSE06's share of exact exchange in this host, so their agreement is little test.", "DD-PBE0": {"overlap_of_the_atoms'_spins": 1.0, "shells_with_the_same_sign_of_a": "8 of 8", "same_strongest_shell": true, "mean_change_in_the_largest_principal_value_percent": 0}, "r²SCAN": {"overlap_of_the_atoms'_spins": 0.99, "shells_with_the_same_sign_of_a": "7 of 8", "same_strongest_shell": true, "mean_change_in_the_largest_principal_value_percent": 21}, "PBEsol": {"overlap_of_the_atoms'_spins": 0.93, "shells_with_the_same_sign_of_a": "8 of 8", "same_strongest_shell": true, "mean_change_in_the_largest_principal_value_percent": 11}}, "host_crystal": {"space_group": "P6_3/m", "primitive_cell_Å": ["0.0000 0.0000 -2.9061", "3.8027 -6.5865 0.0000", "-7.6055 0.0000 0.0000"], "supercell_matrix": [[0, 2, 1], [0, 1, -1], [-4, -1, 0]], "nearest_image_Å": 13.2}, "run_times": ["a rough start in PBEsol or PBEsol+U, an HSE06 relaxation, and the couplings in HSE06 and then in the three other methods, in VASP (169 atoms): 5,378 s on 16 vCPUs (AMD EPYC)."]}